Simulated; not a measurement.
{"formula": "RaFeN3", "space_group": "Cmcm", "property": "magnetic ordering temperature, exchange couplings and magnons", "method": {"name": "r²SCAN linear response, with a classical Monte Carlo", "program": "The DFT code and UppASD 6.0.2"}, "notes": ["The spins are turned slightly, with all the electrons free to relax, and the energy is mapped on E = −Σ J e·e over pairs of unit vectors, so a positive J favours parallel spins.", "The Curie–Weiss temperature is much rougher than an ordering temperature, and can have the wrong sign where couplings compete.", "A coupling's neighbours are the number of such pairs that an atom of its first site has, on average.", "With the same couplings, quantum spins S would have mean-field and Curie–Weiss temperatures (S + 1)/S times as large as these classical ones.", "An element's sites are numbered as they come in the structure.", "The values leave out spin–orbit coupling.", "The remaining notes are on the crystal's structure and ground state.", "Nearly all the compounds of Ra from which the hull is built are copies of like elements' compounds, so a missing competing phase is likelier than usual.", "r²SCAN can choose the wrong magnetic order, or give one to a crystal that really has none."], "caution": "Some of these results are doubtful; see the notes after them.", "structure": {"cell": {"a": 4.206, "b": 12.94, "c": 5.89}, "sites": [["Ra", "4c", 0, 0.377, 0.25], ["Fe", "4c", 0, 0.0834, 0.25], ["N", "4a", 0, 0, 0], ["N", "8g", 0.1466, 0.6724, 0.25]], "relaxed_in": "r²SCAN", "starting_structure": "a guess, made by putting other elements into another crystal's structure, with its cell estimated from like compounds, by learned potentials and a fit to DFT's volumes"}, "values": {"neel_temperature_K": 1030, "mean_field_temperature_K": 2250, "curie_weiss_temperature_K": -584, "model_keeps_the_order": true, "magnon_bandwidth_meV": 651, "fastest_magnon_speed_km_per_s": 180, "slowest_magnon_speed_km_per_s": 11, "mean_spins_with_what_they_induce_μB": {"Fe": 2.36}, "chief_couplings": [{"pair": "Fe–Fe", "distance_Å": 3.65, "neighbours": 2, "spins": "opposed", "J_meV": -155.4}, {"pair": "Fe–Fe", "distance_Å": 4.21, "neighbours": 2, "spins": "parallel", "J_meV": 105.6}, {"pair": "Fe–Fe", "distance_Å": 5.57, "neighbours": 4, "spins": "opposed", "J_meV": -14.8}, {"pair": "Fe–Fe", "distance_Å": 5.89, "neighbours": 2, "spins": "parallel", "J_meV": -4.9}, {"pair": "Fe–Fe", "distance_Å": 8.19, "neighbours": 4, "spins": "opposed", "J_meV": -0.6}, {"pair": "Fe–Fe", "distance_Å": 8.41, "neighbours": 2, "spins": "parallel", "J_meV": 8.2}]}, "ground_state": {"method": "r²SCAN", "program": "dft", "energy_above_hull_meV_per_atom": 0, "magnetic_order": "antiferromagnetic"}, "notes_on_the_results": {"notes": ["In this calculation it is an insulator. The moment on N2 (0.32 μB) counts as induced, and not as a spin. Induced moments are by Hirshfeld's partitioning.", "All of one atom's couplings add up to: Fe +583 meV. In such a sum each counts as positive where it favours this order. The model fades them out between 7 and 14 Å, and each sum is of the faded ones, though the chief couplings are given whole. In the model, parallel spins lie 367 meV per spin above this order, with the structure held.", "In the model this order is stable against every small turn, so no spiral, canting or other order lies lower.", "In one direction its order has next to no stiffness, since its layers or chains are hardly coupled or since couplings cancel, and a lone layer or chain of such spins never quite orders. So the Monte Carlo's figure is only an estimate: the temperature at which the order spreads across the finite sample that was simulated, or across one of its layers. Whether and where the real crystal orders would depend on its anisotropy and on quantum fluctuations, which are left out.", "The magnons are from linear spin-wave theory without anisotropy. The highest magnons lie above this calculation's gap of about 0.51 eV, though the theory assumes that they lie far below the electrons' own excitations. So their bandwidth may be far too high.", "The response is on a k-mesh of 162 points, with a smearing of 0.05 eV.", "For Cr, Mn, Fe and Ni, r²SCAN's couplings are usually too strong (judging by Alaei et al., arXiv:2504.15764). Classical spins order too low, which partly hides that in the temperature.", "The remaining notes are on the crystal's structure and ground state.", "Without a U, the gap in r²SCAN of a compound with moments on an open d shell can be several times too narrow."]}, "run_times": {"this_property": ["r²SCAN single point (10 atoms, 120 k-points, spin-polarised, light settings): 44 s on 4 vCPUs (Intel Xeon).", "r²SCAN single point with exchange couplings (10 atoms, 162 k-points, spin-polarised): 96 s on 16 vCPUs (Intel Xeon).", "UppASD, classical Heisenberg Monte Carlo temperature scan with the model's ground state and spin waves (2 spins and 152 couplings per cell, supercells of some thousands of spins): 2.5 min on 2 vCPUs (AMD EPYC).", "Together these used 33 vCPU-minutes."]}}